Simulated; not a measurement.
{"material": "amorphous SiO₂/largely crystalline HfO₂ with an oxide layer of 75% P and 25% Sr", "family": "dipole layers between amorphous silica and largely crystalline hafnia", "design": {"dopant": "Sr", "codopant": "P", "share": 75}, "added_cations_1e14_per_cm2": {"P": 5.44, "Sr": 1.81}, "method": "Learned potentials made this structure. NEP89 quenched the two films, and PET-MAD relaxed them, and then, with every mass set to 25 u, melted the middle of the stack at 5000 K, held it at 3200 K for 4.5 ps, cooled it to 1400 K in 9 ps and then to 100 K, and relaxed it. r²SCAN at 500 eV (PAW, Γ point, dipole correction) then relaxed it for up to 12 steps, towards 0.12 eV/Å. Atoms tagged 0 stayed where the potentials put them, and those tagged 2 moved as one body. The undoped stacks' and crystalline oxides' values were calculated beforehand in the DFT code, with the same PAW files. A threshold shift is the vacuum step of a blank, which is the same stack with a layer of HfO₂, less this stack's. In trials with P alone, no chain of bonds joined the silica to the hafnia in 3 of 16 cells. The shift of such a cell is that of two separate faces with the oxide between them, and not of a bonded gate stack.", "check_against_measurements": "This method missed its check: for six elements, differences between mean shifts were 0.32 V off, where 0.25 was allowed and predicting no change gives 0.44. That supports a large change's direction, and not its size. The other quantities are unchecked. No measured shift was compared for P. Measured with Sr alone, in other stacks: the most negative of five caps of unknown dose (Kirsch et al., Applied Physics Letters, 2008), whose shifts were 0.25 to 0.6 V in size (Sivasubramani et al., VLSI Symposium 2007).", "limits": "There is no silicon channel, gate metal or fixed charge, and the layer was put at the interface by hand. The potentials have no explicit long-range electrostatics. PET-MAD's energies favour large dipoles more than r²SCAN's do, so it probably exaggerates differences between layers. The slab's free faces can set its gap. The melt's height is fixed by an assumed volume for each oxide, which the added thickness mostly repeats.", "note": "This is one small glass. Its step scatters from glass to glass by 0.6 to 1.2 V, depending on the layer, so only the mean of many is a prediction. A state's shares are as the DFT code divides it among the atoms, and another division would give other shares.", "zero_of_the_shifts": "The blank only adds HfO₂ to HfO₂, which should shift nothing, yet its vacuum step lies 0.26 ± 0.05 V from that of the stack with no layer, for an unknown cause. So the zero of these shifts is unsure by about that much, and those from the blank were mostly more negative than the measured ones.", "threshold_shift_of_all_cells_V": {"mean": -0.526, "standard_error": 0.096, "cells": 126, "mean_from_the_stack_with_no_layer": -0.262}, "r2SCAN": {"vacuum_step_hafnia_less_silica_eV": -2.11, "slab_gap_eV": 3.072, "highest_filled_state_shares": {"O": 0.94, "Si": 0.04, "Hf": 0.0, "P": 0.0, "Sr": 0.01}, "lowest_empty_state_shares": {"O": 0.38, "Si": 0.0, "Hf": 0.62, "P": 0.0, "Sr": 0.0}, "threshold_shift_V": 0.47, "largest_force_left_eV_per_angstrom": 0.09, "dopants": {"P": {"effective_coordination_number": 3.86, "oxygen_bond_angstrom": 1.538, "share_of_its_oxygens_on_Si": 0.27, "share_of_its_oxygens_on_Hf": 0.5}, "Sr": {"effective_coordination_number": 4.61, "oxygen_bond_angstrom": 2.5, "share_of_its_oxygens_on_Si": 0.7, "share_of_its_oxygens_on_Hf": 0.1}}, "Si_O_Si_bridges": 43, "oxygens_on_one_Si": 10, "O_O_bonds": 0}, "HSE06_on_that_structure": {"vacuum_step_hafnia_less_silica_eV": -2.19, "slab_gap_eV": 4.211}, "structure_from_the_learned_potentials": {"cell_angstrom": [10.5, 10.5, 30.0], "elements": "O O Si O Si O Si O O O O Si O Si O O Si O O O O O O Si O O O O Si O O O Si Si Si O O Si O O Si O Si O O Si Si O O Si O Si Si O Si Si O O O O O O O O O O O Si O O Si Si O O Hf Hf O O O Hf Hf O O O O Hf Hf O Hf O Hf Hf O O O O O O O Hf Hf O O O O O O O O O Hf Hf O O O Hf Hf O O Hf O Hf O O O O Hf O Hf Hf O Hf Hf O O O O O Hf O Hf O O O P O O O O P Sr O O O O O O P O P O O O O O Sr O P P", "tags": "0000110011101101010100000011000010000101101100111010111101000110010010101112212211121221222121112122111121111221121212222122211122211222121212211111111111111111111111111", "positions_angstrom": [[2.664, 7.051, 7.426], [5.564, 3.476, 7.897], [6.219, 0.589, 6.927], [2.446, 10.055, 8.837], [2.75, 4.333, 13.342], [5.645, 0.764, 10.359], [6.163, 3.412, 6.396], [1.375, 8.033, 5.393], [6.516, 10.334, 12.846], [6.679, 6.651, 9.929], [1.101, 2.069, 15.143], [8.824, 4.387, 7.214], [1.275, 7.858, 14.185], [5.189, 4.347, 11.647], [7.292, 1.156, 8.039], [0.764, 5.636, 10.923], [5.41, 6.345, 5.903], [4.028, 7.158, 9.727], [6.736, 7.254, 5.594], [7.635, 10.043, 10.392], [0.376, 8.959, 7.644], [8.032, 5.595, 7.894], [9.531, 3.603, 8.455], [0.558, 3.048, 8.477], [3.46, 4.846, 8.475], [6.916, 9.828, 6.192], [4.201, 3.831, 12.853], [2.344, 2.842, 17.145], [0.179, 8.973, 6.046], [4.008, 6.889, 5.209], [3.392, 2.081, 8.497], [5.607, 4.732, 5.579], [0.507, 4.081, 11.262], [7.649, 8.38, 6.384], [3.836, 6.4, 8.353], [9.908, 4.815, 6.074], [5.872, 1.86, 5.93], [0.004, 1.664, 16.284], [5.21, 6.528, 7.502], [1.188, 8.0, 9.913], [8.033, 3.054, 11.821], [7.77, 8.082, 7.995], [5.332, 7.129, 10.676], [9.24, 6.93, 9.883], [9.162, 8.438, 5.747], [3.307, 0.58, 7.875], [7.937, 6.814, 8.947], [8.085, 2.12, 13.088], [9.459, 3.86, 11.648], [0.934, 4.253, 5.968], [1.519, 3.727, 12.501], [4.21, 3.451, 8.761], [7.148, 0.981, 9.666], [2.634, 3.931, 14.917], [0.955, 9.44, 9.109], [6.213, 10.018, 11.343], [0.987, 2.714, 5.347], [4.664, 3.604, 10.32], [1.383, 4.032, 7.498], [1.86, 5.415, 5.335], [4.829, 0.07, 7.623], [0.996, 3.127, 10.032], [7.96, 2.168, 10.416], [2.594, 0.757, 6.42], [7.766, 3.491, 6.415], [6.746, 4.04, 11.892], [0.278, 0.039, 5.539], [2.464, 6.873, 5.806], [5.452, 8.611, 11.23], [0.528, 1.597, 7.728], [0.129, 7.09, 10.667], [1.073, 1.298, 6.198], [5.273, 5.102, 19.164], [9.797, 10.443, 20.932], [9.069, 5.199, 20.699], [2.507, 8.71, 24.37], [1.037, 8.713, 22.977], [4.864, 8.724, 19.049], [9.008, 8.721, 22.77], [2.509, 1.708, 24.37], [8.887, 8.486, 20.656], [6.679, 0.004, 17.304], [7.307, 6.556, 17.583], [1.361, 10.461, 24.791], [0.352, 1.916, 19.465], [2.508, 5.206, 24.368], [10.425, 3.459, 23.255], [2.506, 3.869, 20.196], [7.762, 5.211, 24.354], [3.806, 6.958, 24.74], [5.171, 6.96, 23.265], [0.56, 10.451, 19.018], [3.805, 10.459, 24.745], [7.962, 3.71, 20.023], [0.019, 5.101, 19.27], [7.729, 6.792, 20.341], [9.008, 1.71, 22.772], [7.12, 1.352, 20.119], [1.04, 5.208, 22.972], [5.169, 10.46, 23.267], [3.859, 5.191, 20.707], [10.424, 6.668, 17.255], [4.944, 10.244, 21.125], [2.524, 6.86, 20.362], [3.754, 8.714, 22.784], [8.663, 4.599, 15.88], [10.231, 6.994, 21.083], [5.15, 3.582, 21.153], [2.356, 5.521, 17.963], [6.283, 8.711, 22.971], [5.172, 3.459, 23.264], [1.311, 3.608, 18.76], [10.104, 3.492, 21.262], [6.286, 1.708, 22.978], [9.378, 7.1, 14.383], [10.427, 6.96, 23.253], [3.62, 8.662, 20.669], [9.058, 6.963, 24.722], [6.615, 10.458, 24.789], [7.76, 8.711, 24.356], [9.011, 5.212, 22.769], [6.016, 6.991, 18.957], [1.361, 3.46, 24.791], [9.057, 10.463, 24.733], [3.757, 1.707, 22.784], [2.16, 9.79, 19.921], [0.919, 6.941, 19.039], [10.206, 8.585, 19.129], [7.763, 1.709, 24.36], [10.423, 10.463, 23.257], [3.806, 3.456, 24.74], [5.696, 0.143, 19.319], [9.039, 1.884, 20.621], [6.286, 5.211, 22.97], [6.616, 3.464, 24.785], [1.364, 6.957, 24.786], [4.998, 6.988, 21.075], [9.056, 3.462, 24.726], [8.811, 6.749, 16.351], [3.757, 5.206, 22.784], [6.077, 3.206, 19.422], [1.039, 1.711, 22.975], [6.617, 6.962, 24.784], [7.483, 9.093, 19.119], [7.982, 9.831, 17.757], [3.788, 8.138, 14.095], [2.293, 7.923, 17.755], [0.661, 0.449, 17.049], [8.922, 1.939, 15.722], [2.555, 2.547, 15.652], [9.429, 0.286, 11.96], [0.061, 10.357, 10.012], [3.697, 1.68, 15.29], [10.274, 7.776, 12.148], [5.028, 5.956, 11.744], [7.434, 3.055, 17.461], [4.533, 6.761, 17.314], [3.045, 6.706, 17.216], [4.887, 1.796, 18.734], [2.704, 7.198, 14.287], [8.973, 0.368, 18.287], [2.635, 6.483, 15.699], [9.979, 9.518, 13.916], [10.124, 3.065, 17.255], [8.533, 8.859, 16.736], [6.32, 1.17, 14.665], [2.612, 5.97, 13.327], [10.29, 8.089, 13.675], [8.643, 3.284, 16.613]]}, "structure_after_r2SCAN": {"cell_angstrom": [10.5, 10.5, 30.0], "elements": "O O Si O Si O Si O O O O Si O Si O O Si O O O O O O Si O O O O Si O O O Si Si Si O O Si O O Si O Si O O Si Si O O Si O Si Si O Si Si O O O O O O O O O O O Si O O Si Si O O Hf Hf O O O Hf Hf O O O O Hf Hf O Hf O Hf Hf O O O O O O O Hf Hf O O O O O O O O O Hf Hf O O O Hf Hf O O Hf O Hf O O O O Hf O Hf Hf O Hf Hf O O O O O Hf O Hf O O O P O O O O P Sr O O O O O O P O P O O O O O Sr O P P", "tags": "0000110011101101010100000011000010000101101100111010111101000110010010101112212211121221222121112122111121111221121212222122211122211222121212211111111111111111111111111", "positions_angstrom": [[2.664, 7.051, 7.426], [5.564, 3.476, 7.897], [6.219, 0.589, 6.927], [2.446, 10.055, 8.837], [2.919, 4.049, 13.289], [5.831, 0.709, 10.499], [6.163, 3.412, 6.396], [1.375, 8.033, 5.393], [7.004, 10.008, 12.772], [6.738, 6.649, 9.939], [1.639, 1.378, 14.946], [8.824, 4.387, 7.214], [1.686, 7.755, 14.03], [5.325, 4.253, 11.604], [7.292, 1.156, 8.039], [0.829, 5.535, 10.949], [5.41, 6.345, 5.903], [4.06, 7.106, 9.755], [6.736, 7.254, 5.594], [7.737, 9.887, 10.234], [0.376, 8.959, 7.644], [8.032, 5.595, 7.894], [9.531, 3.603, 8.455], [0.558, 3.048, 8.477], [3.46, 4.846, 8.475], [6.916, 9.828, 6.192], [4.4, 3.655, 12.822], [2.812, 2.214, 16.965], [0.179, 8.973, 6.046], [4.008, 6.889, 5.209], [3.392, 2.081, 8.497], [5.607, 4.732, 5.579], [0.602, 3.972, 11.278], [7.649, 8.38, 6.384], [3.836, 6.4, 8.353], [9.908, 4.815, 6.074], [5.872, 1.86, 5.93], [0.507, 0.935, 16.041], [5.21, 6.528, 7.502], [1.268, 7.88, 9.818], [8.153, 2.927, 11.824], [7.77, 8.082, 7.995], [5.377, 7.068, 10.686], [9.304, 6.878, 9.883], [9.162, 8.438, 5.747], [3.307, 0.58, 7.875], [7.984, 6.816, 8.946], [8.126, 2.024, 13.115], [9.578, 3.743, 11.729], [0.934, 4.253, 5.968], [1.661, 3.524, 12.446], [4.21, 3.451, 8.761], [7.272, 0.891, 9.661], [2.822, 3.503, 14.833], [0.989, 9.368, 9.109], [6.425, 9.858, 11.312], [0.987, 2.714, 5.347], [4.699, 3.561, 10.302], [1.383, 4.032, 7.498], [1.86, 5.415, 5.335], [4.829, 0.07, 7.623], [1.039, 3.066, 10.008], [8.157, 2.006, 10.442], [2.594, 0.757, 6.42], [7.766, 3.491, 6.415], [6.889, 3.944, 11.764], [0.278, 0.039, 5.539], [2.464, 6.873, 5.806], [5.487, 8.558, 11.245], [0.528, 1.597, 7.728], [0.228, 6.995, 10.622], [1.073, 1.298, 6.198], [5.702, 4.384, 18.946], [10.255, 9.709, 20.776], [9.482, 4.438, 20.505], [2.937, 7.959, 24.188], [1.466, 7.962, 22.794], [5.313, 8.014, 18.872], [9.437, 7.97, 22.587], [2.939, 0.957, 24.187], [9.32, 7.756, 20.484], [7.163, -0.662, 17.17], [7.69, 5.901, 17.32], [1.791, 9.71, 24.608], [0.832, 1.182, 19.284], [2.938, 4.455, 24.185], [10.855, 2.708, 23.072], [2.977, 3.148, 19.982], [8.192, 4.461, 24.172], [4.236, 6.208, 24.558], [5.601, 6.21, 23.082], [1.056, 9.722, 18.833], [4.235, 9.708, 24.563], [8.443, 2.976, 19.686], [0.466, 4.346, 19.128], [8.176, 6.054, 20.101], [9.438, 0.96, 22.59], [7.526, 0.661, 19.972], [1.47, 4.458, 22.789], [5.599, 9.709, 23.085], [4.311, 4.472, 20.521], [10.79, 5.992, 17.188], [5.391, 9.506, 20.953], [2.959, 6.124, 20.251], [4.183, 7.963, 22.602], [9.241, 3.949, 15.655], [10.648, 6.236, 20.907], [5.62, 2.864, 20.956], [2.719, 4.905, 17.763], [6.713, 7.961, 22.789], [5.602, 2.709, 23.082], [1.74, 2.874, 18.585], [10.493, 2.73, 21.081], [6.715, 0.958, 22.795], [9.895, 6.737, 14.311], [10.856, 6.21, 23.071], [4.063, 7.933, 20.488], [9.488, 6.213, 24.54], [7.045, 9.708, 24.607], [8.19, 7.961, 24.174], [9.441, 4.462, 22.587], [6.438, 6.271, 18.733], [1.791, 2.71, 24.609], [9.486, 9.712, 24.55], [4.187, 0.956, 22.601], [2.63, 9.141, 19.832], [1.323, 6.208, 18.95], [10.664, 7.891, 19.006], [8.193, 0.958, 24.178], [10.853, 9.712, 23.075], [4.235, 2.705, 24.558], [6.131, -0.566, 19.149], [9.479, 1.118, 20.398], [6.715, 4.461, 22.788], [7.046, 2.713, 24.603], [1.794, 6.207, 24.603], [5.455, 6.25, 20.89], [9.486, 2.711, 24.543], [9.261, 6.088, 16.168], [4.187, 4.456, 22.602], [6.519, 2.493, 19.226], [1.469, 0.961, 22.793], [7.047, 6.212, 24.602], [7.936, 8.425, 18.99], [8.455, 9.169, 17.64], [4.198, 7.689, 14.071], [2.705, 7.326, 17.783], [1.121, -0.271, 16.859], [9.471, 1.259, 15.41], [2.987, 2.069, 15.451], [9.461, 0.039, 12.042], [0.102, 10.21, 10.088], [4.221, 1.388, 15.016], [10.487, 7.733, 12.113], [5.138, 5.859, 11.734], [7.899, 2.341, 17.078], [4.878, 6.115, 17.114], [3.388, 6.139, 17.088], [5.343, 1.084, 18.512], [3.0, 6.89, 14.215], [9.436, -0.288, 18.2], [2.828, 6.148, 15.607], [10.242, 9.27, 14.03], [10.6, 2.331, 17.031], [9.032, 8.195, 16.651], [6.663, 0.796, 14.673], [2.745, 5.678, 13.278], [10.639, 7.889, 13.655], [9.161, 2.594, 16.312]]}, "run_times": ["melt and quench of 2 cells with the learned potential PET-MAD, 64 runs (169 atoms): 3,320 to 8,867 s each on 4 vCPUs (AMD EPYC).", "r²SCAN relaxation, 127 runs (169 atoms): 142 to 1,340 s each on 16 vCPUs (AMD EPYC, Intel Xeon).", "HSE06 single point, 4 runs (169 atoms): 420 to 1,516 s each on 16 vCPUs (AMD EPYC, Intel Xeon)."]}